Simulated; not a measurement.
{"series": "GaSe-type In₂SeTe (Se–In–In–Te from the bottom) on one layer, parallel, on a common lattice", "what_changes": "the lower layer", "about": "These values are gathered from the members' own records, and the series may have further members that aren't given here. A pair of members is compared in the methods that have both. The methods disagree on it if two put it in opposite orders, each by more than any stated margin, and it's otherwise too close to tell if one is within that margin. Signs are counted likewise. A percentage is null where the mean size is within the margin. Agreement between methods doesn't show that they're right.", "quantities": [{"quantity": "the size of the change in the potential's step between the two hollow stackings, in mV", "methods_and_checks": ["Plane-wave PAW DFT in VASP, for free-standing layers with static nuclei, each in its method's own structure. Any values in HSE06 or the RPA are instead single points on the r²SCAN+rVV10 structures. Each layer's type of structure is assumed, and it may never have been made in that form. r²SCAN+rVV10's steps are 10% off measured ones in bilayers and 20% in thicker stacks, for BN and dichalcogenides. It puts MoS₂'s above those of WS₂, MoSe₂ and WSe₂, where the one study of all four puts it lowest. Barriers, binding energies and gaps weren't checked against measurements, and the one wall's width that was is 51% too large. "], "members": [{"member": "GaSe-type In₂SeTe (Se–In–In–Te from the bottom)", "r²SCAN+rVV10": 16.9, "LDA": 45.2, "HSE06-D3(BJ)": 13.5}, {"member": "GaSe-type In₂SeTe (Te–In–In–Se from the bottom)", "r²SCAN+rVV10": 49.4, "LDA": 41.2, "HSE06-D3(BJ)": 55.2}], "agreement": {"margin": 1.0, "all methods": {"on_each_member's_sign": {"agree": 2, "disagree": 0}, "on_each_pair's_order": {"agree": 0, "disagree": 1}}, "LDA against r²SCAN+rVV10": {"on_each_member's_sign": {"agree": 2, "disagree": 0}, "on_each_pair's_order": {"agree": 0, "disagree": 1}, "mean_difference": 10.1, "mean_absolute_difference_as_percent_of_the_mean_size": 55.1, "mean_absolute_difference_in_changes_between_members_as_percent_of_their_mean_size": 112.3}, "HSE06-D3(BJ) against r²SCAN+rVV10": {"on_each_member's_sign": {"agree": 2, "disagree": 0}, "on_each_pair's_order": {"agree": 1, "disagree": 0}, "mean_difference": 1.2, "mean_absolute_difference_as_percent_of_the_mean_size": 13.9, "mean_absolute_difference_in_changes_between_members_as_percent_of_their_mean_size": 28.3}}}, {"quantity": "the barrier to sliding out of the lower hollow, in meV per cell"}, {"quantity": "the binding energy, in meV/Å²"}, {"quantity": "the spacing in the lower hollow, in Å", "methods_and_checks": ["Plane-wave PAW DFT in VASP, for free-standing layers with static nuclei, each in its method's own structure. Any values in HSE06 or the RPA are instead single points on the r²SCAN+rVV10 structures. Each layer's type of structure is assumed, and it may never have been made in that form. r²SCAN+rVV10's steps are 10% off measured ones in bilayers and 20% in thicker stacks, for BN and dichalcogenides. It puts MoS₂'s above those of WS₂, MoSe₂ and WSe₂, where the one study of all four puts it lowest. Barriers, binding energies and gaps weren't checked against measurements, and the one wall's width that was is 51% too large. "], "members": [{"member": "GaSe-type In₂SeTe (Se–In–In–Te from the bottom)", "r²SCAN+rVV10": 3.229, "LDA": 2.934}, {"member": "GaSe-type In₂SeTe (Te–In–In–Se from the bottom)", "r²SCAN+rVV10": 3.04, "LDA": 2.773}], "agreement": {"margin": 0.005, "all methods": {"on_each_member's_sign": {"agree": 2, "disagree": 0}, "on_each_pair's_order": {"agree": 1, "disagree": 0}}, "LDA against r²SCAN+rVV10": {"on_each_member's_sign": {"agree": 2, "disagree": 0}, "on_each_pair's_order": {"agree": 1, "disagree": 0}, "mean_difference": -0.281, "mean_absolute_difference_as_percent_of_the_mean_size": 9.0, "mean_absolute_difference_in_changes_between_members_as_percent_of_their_mean_size": 14.8}}}, {"quantity": "the gap in the hollow that is lower in r²SCAN+rVV10, in eV", "methods_and_checks": ["Plane-wave PAW DFT in VASP, for free-standing layers with static nuclei, each in its method's own structure. Any values in HSE06 or the RPA are instead single points on the r²SCAN+rVV10 structures. Each layer's type of structure is assumed, and it may never have been made in that form. r²SCAN+rVV10's steps are 10% off measured ones in bilayers and 20% in thicker stacks, for BN and dichalcogenides. It puts MoS₂'s above those of WS₂, MoSe₂ and WSe₂, where the one study of all four puts it lowest. Barriers, binding energies and gaps weren't checked against measurements, and the one wall's width that was is 51% too large. "], "members": [{"member": "GaSe-type In₂SeTe (Se–In–In–Te from the bottom)", "r²SCAN+rVV10": 1.216, "LDA": 0.778, "HSE06": 1.519}, {"member": "GaSe-type In₂SeTe (Te–In–In–Se from the bottom)", "r²SCAN+rVV10": 1.245, "LDA": 0.862, "HSE06": 1.55}], "agreement": {"margin": 0.02, "all methods": {"on_each_member's_sign": {"agree": 2, "disagree": 0}, "on_each_pair's_order": {"agree": 1, "disagree": 0}}, "LDA against r²SCAN+rVV10": {"on_each_member's_sign": {"agree": 2, "disagree": 0}, "on_each_pair's_order": {"agree": 1, "disagree": 0}, "mean_difference": -0.411, "mean_absolute_difference_as_percent_of_the_mean_size": 33.4, "mean_absolute_difference_in_changes_between_members_as_percent_of_their_mean_size": 189.7}, "HSE06 against r²SCAN+rVV10": {"on_each_member's_sign": {"agree": 2, "disagree": 0}, "on_each_pair's_order": {"agree": 1, "disagree": 0}, "mean_difference": 0.304, "mean_absolute_difference_as_percent_of_the_mean_size": 24.7, "mean_absolute_difference_in_changes_between_members_as_percent_of_their_mean_size": 6.9}}}]}